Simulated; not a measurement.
{"formula": "Cu2NiSn3S8", "space_group": "R-3m", "property": "refractive index and optical absorption", "method": {"name": "r²SCAN by independent particles, moved to HSE06's gap, without excitons, local fields, phonons or spin–orbit coupling", "program": "dft", "known_error": "We have no test on magnets, and in our tests on 54 other crystals with direct gaps over 1.2 eV, it missed the refractive index measured below the gap by 3% on average."}, "notes": ["In a magnet one shift for all transitions is crude, and those within an ion's own shell, which colour many such crystals, are missing.", "HSE06 can open a false gap in a magnetic chalcogenide, pnictide or intermetallic compound of V, Cr, Fe, Co or Ni that is really a metal, or make a real gap far too wide: in one of our tests three times the measured one.", "The onsets share the error of HSE06's gap. In our tests on 44 magnetic insulators of 3d metals, HSE06 missed the measured gap, mostly an edge of absorption, by 0.7 eV on average, and was usually too wide.", "The remaining notes are on the crystal's structure and ground state.", "r²SCAN can choose the wrong magnetic order, or give one to a crystal that really has none."], "caution": "Some of these results are doubtful; see the notes after them.", "values": {"refractive_index_at_long_wavelengths": 2.95, "electronic_permittivity": 8.73, "refractive_index_at_589_nm": 3.47, "refractive_index_at_589_nm_by_polarisation": {"across c": 3.45, "along c": 3.49}, "birefringence_at_long_wavelengths": 0.02, "birefringence_at_589_nm": 0.189, "abbe_number": null, "onset_of_direct_absorption_at_1_per_μm_eV": 1.57, "onset_above_band_gap_eV": 0.23, "onset_of_direct_absorption_at_10_per_μm_eV": 2.19, "direct_absorption_at_589_nm_per_μm": 8.1, "efficiency_of_an_ideal_solar_cell_0.5_μm_thick_by_direct_absorption_percent": 25.6}, "structure": {"cell": {"a": 7.336, "c": 17.683}, "sites": [["Cu", "6c", 0, 0, 0.3849], ["Ni", "3a", 0, 0, 0], ["Sn", "9d", 0.5, 0, 0.5], ["S", "6c", 0, 0, 0.2516], ["S", "18h", 0.1569, 0.8431, 0.0811]], "relaxed_in": "r²SCAN", "starting_structure": "a calculated one from the Materials Project"}, "ground_state": {"method": "r²SCAN", "program": "dft", "energy_above_hull_meV_per_atom": 0, "magnetic_order": "antiferromagnetic"}, "notes_on_the_results": {"notes": ["Every transition is moved up by 0.71 eV, which makes the least direct gap 1.42 eV, as in HSE06. The band gap in HSE06 is 1.34 eV, and without phonons nothing is absorbed between the two.", "The transition across r²SCAN's least direct gap is forbidden or nearly so: its Kane energy 2|p|²/m is under 0.01 eV. The first transition at that point whose mean Kane energy is 1 eV or more lies 0.39 eV higher.", "Some polarisation reaches 1 per μm at 1.52 eV, and at 1.76 eV all of them do, a spread of 0.24 eV. By axis, it is first reached at 1.53 eV across c and 1.76 eV along c.", "Up to 8 eV, the mean ε₂, smoothed by 0.1 eV, has peaks of 6.7 at 2.7 eV and 9.9 at 5.8 eV.", "Light of 589 nm lies above the direct gap, so the index there is the real part of a complex one, which we haven't tested and which can change fast with the wavelength. The mean index rises by 0.0749 from 656 to 486 nm, for an Abbe number of 32.9, which doesn't count, since the crystal absorbs at or near those wavelengths.", "Sunlight (AM1.5G) offers 35.1 mA/cm² above the band gap of 1.34 eV, of which a film 500 nm thick on a mirror, with no reflection at its front, absorbs 26.9 by direct transitions. With only the radiative loss of a perfect absorber with that gap, a film's efficiency would be 25.6%.", "The order of its spins splits polarisations that the given structure makes alike, so the spread of the onsets is unsure, and the birefringence may owe something to that order.", "The remaining notes are on the crystal's structure and ground state.", "Without a U, the gap in r²SCAN of a compound with moments on an open d shell can be several times too narrow."]}, "run_times": {"this_property": ["HSE06 single point with band energies (28 atoms, 18 k-points, bands at 6 k-points, spin-polarised): 47 s on 32 vCPUs (AMD EPYC).", "r²SCAN single point with independent-particle optics (28 atoms, 72 k-points, 36-point k-mesh for the optics, 262 bands, k·p interpolation between the k-points, spin-polarised): 3.9 min on 16 vCPUs (Intel Xeon).", "r²SCAN single point with independent-particle optics (28 atoms, 72 k-points, 1 k-point for the optics, 49 empty bands, spin-polarised): 50 s on 16 vCPUs (AMD EPYC).", "Together these used 1.7 vCPU-hours."]}}